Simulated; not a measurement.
{"formula": "KCe3S6", "space_group": "P2_1/m", "property": "relaxed structure and formation energy", "method": {"name": "r²SCAN+rVV10", "program": "dft", "known_error": "On compounds with a large volume per atom in our tests, it missed measured formation enthalpies by 0.06 eV per atom and volumes by 1.7% on average. Its competing phases and elements may have used any of our builds. Put on one zero, their energies agreed within 0.13 meV per atom in nine of ten, but about one magnetic run in fifty ended in another state."}, "notes": ["The hull is built from a list of measured and predicted phases of these elements, in the same method. Most of those were relaxed by a learned potential and then loosely by DFT, which in a few left the potential's cell as it was.", "The states at the Fermi level are averaged over about 0.1 eV.", "A label such as Ce1 counts that element's sites, in the structure's order.", "The formation energy is relative to bcc K, fcc Ce and orthorhombic S₈.", "Our list of phases has no other structure of this formula, so none was compared.", "r²SCAN leaves the 4f electron of trivalent Ce at the Fermi level, which can make an insulator a metal. A partly filled 4f shell has several states in r²SCAN, and a calculation can end in one that is up to 0.1 eV per atom above the lowest.", "r²SCAN+rVV10 can give a metal moments that are too large, or that the real one lacks, and can choose the wrong order.", "The moment on Ce is the spin alone, without the orbital moment, which opposes the spin and is usually larger."], "caution": "Some of these results are doubtful; see the notes after them.", "structure": {"cell": {"a": 11.352, "b": 4.205, "c": 11.412, "beta": 107.18}, "sites": [["K", "2e", 0.0835, 0.25, 0.1919], ["Ce", "2e", 0.1611, 0.25, 0.5842], ["Ce", "2e", 0.4838, 0.25, 0.3263], ["Ce", "2e", 0.6895, 0.25, 0.0165], ["S", "2e", 0.1482, 0.25, 0.928], ["S", "2e", 0.3832, 0.25, 0.5257], ["S", "2e", 0.4604, 0.25, 0.0803], ["S", "2e", 0.6827, 0.25, 0.7696], ["S", "2e", 0.7242, 0.25, 0.2735], ["S", "2e", 0.9192, 0.25, 0.5829]], "relaxed_in": "r²SCAN+rVV10", "before_relaxation": {"source": "a calculated one from the Alexandria database", "space_group": "P2_1/m", "cell": {"a": 11.426, "b": 4.224, "c": 11.533, "beta": 107.22}, "sites": [["K", "2e", 0.0816, 0.25, 0.189], ["Ce", "2e", 0.1626, 0.25, 0.5812], ["Ce", "2e", 0.4851, 0.25, 0.3264], ["Ce", "2e", 0.6866, 0.25, 0.0158], ["S", "2e", 0.1521, 0.25, 0.9308], ["S", "2e", 0.3847, 0.25, 0.5259], ["S", "2e", 0.4637, 0.25, 0.0841], ["S", "2e", 0.6777, 0.25, 0.7676], ["S", "2e", 0.7259, 0.25, 0.2774], ["S", "2e", 0.9219, 0.25, 0.582]]}}, "values": {"formation_energy_eV_per_atom": -2.075, "energy_above_hull_meV_per_atom": 41, "cohesive_energy_eV_per_atom": 5.32, "band_gap_eV": 0.0, "states_at_fermi_level_per_eV_per_atom": 1.04, "unenhanced_sommerfeld_coefficient_mJ_per_K2_per_mol_of_atoms": 2.45, "density_g_per_cm3": 4.16, "volume_Å3_per_atom": 26.02, "magnetic_order": "ferrimagnetic", "kind_of_order_is_decided_in_this_method": false, "net_moment_μB_per_formula_unit": 0.03, "dimensions_of_bonding": 3, "is_polar": false, "nearest_neighbours_Å": {"Ce–S": 2.73, "K–S": 3.3}, "neighbours": {"K": "7 S (1 at 3.30, 2 at 3.31 and 4 at 3.33 Å)", "Ce1": "6 S (3 at 2.74, 1 at 2.79 and 2 at 2.80 Å) [CeS₆ octahedron, angles 80 to 108°]", "Ce2": "7 S at 2.74 to 2.96 Å", "Ce3": "7 S at 2.73 to 2.90 Å", "S1": "2 Ce at 2.74 Å (100° apart) and 3 K (1 at 3.30 and 2 at 3.33 Å)", "S2 and S5": "4 Ce at 2.74 to 2.96 Å", "S3": "4 Ce (2 at 2.73, 1 at 2.74 and 1 at 2.90 Å)", "S4": "3 Ce (1 at 2.80 and 2 at 2.82 Å) and 2 K at 3.31 Å", "S6": "3 Ce (1 at 2.74 and 2 at 2.80 Å) and 2 K at 3.33 Å"}, "lowest_mixture_of_other_formulas": [{"formula": "Ce3S5", "space_group": "Pnma", "share_of_atoms": 0.457, "formation_energy_eV_per_atom": -2.321, "structure_is_by_analogy": true}, {"formula": "KCeS2", "space_group": "R-3m", "share_of_atoms": 0.286, "formation_energy_eV_per_atom": -2.144, "structure_is_from": "the Materials Project"}, {"formula": "KCe2S6", "space_group": "Immm", "share_of_atoms": 0.257, "formation_energy_eV_per_atom": -1.72, "structure_is_by_analogy": true}], "energy_above_that_mixture_meV_per_atom": 41}, "notes_on_the_results": {"notes": ["DFT reaches this structure both by itself and after a learned potential has taken the relaxation's first steps. No distortion of lower symmetry was looked for, except any that an order of spins or orbitals brings, so the crystal may be unstable against one.", "Another order lies about as low in the rougher runs, and the net moment is small, so the kind of order isn't decided.", "Through its 6 S, Ce1 shares edges with 6 Ce, and corners with 3 Ce (Ce–S–Ce 121 to 143°). Through its 7 S, Ce2 shares edges with 9 Ce, and a corner with 1 Ce. Through its 7 S, Ce3 shares edges with 7 Ce, and corners with 2 Ce. That count leaves out K.", "The relaxed crystal is itself among the listed phases, one from Alexandria."]}, "run_times": {"relaxation_and_ground_state": ["The learned potential PET-MAD, first guess at the structure, which DFT may not use (20 atoms): 10 s on 4 vCPUs (Intel Xeon).", "r²SCAN+rVV10 single point, 2 runs (20 atoms, spin-polarised): 4.2 min (18 k-points) and 16 min (180 k-points) on 16 vCPUs (AMD EPYC).", "r²SCAN+rVV10 single point (40 atoms, 96 k-points, spin-polarised): 33 min on 32 vCPUs (Intel Xeon).", "r²SCAN+rVV10 relaxation, 5 runs (spin-polarised): from 35 s (20 atoms, 36 k-points, 4 steps) to 6.1 min (40 atoms, 100 k-points, 5 steps) on 16 vCPUs, summing to 15 min.", "r²SCAN+rVV10 single point, 31 runs: from 10 s (20 atoms, 18 k-points, spin-polarised) to 3.3 min (40 atoms, 36 k-points, spin-polarised, light settings) on 16 vCPUs, summing to 24 min.", "r²SCAN+rVV10 relaxation, 2 runs (spin-polarised): 18 min (20 atoms, 180 k-points, 7 steps) and 42 min (40 atoms, 96 k-points, 6 steps) on 32 vCPUs (AMD EPYC).", "r²SCAN+rVV10 single point with band energies, 2 runs (20 atoms, 180 k-points, bands at 153 k-points, spin-polarised): 91 s to 2.0 min each on 16 vCPUs (Intel Xeon).", "r²SCAN+rVV10 single point with band energies, 2 runs (20 atoms, 180 k-points, spin-polarised): 6.3 min (bands at 153 k-points) and 7.4 min (bands at 40 k-points) on 16 vCPUs (Intel Xeon).", "Together these used 70 vCPU-hours."]}}